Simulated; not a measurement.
{"formula": "Ti5MnAl2", "space_group": "I4/mmm", "property": "magnetic moments under pressure", "method": {"name": "r²SCAN, from cells of slightly less and more volume with the shape and atoms relaxed, at 0 K", "program": "dft", "known_error": "In our tests of r²SCAN on three strongly magnetic metals, the net moment's fall with pressure was within 12% of the measured one in two of them, but three times too small in YFe₂, and in 29 crystals whose d ln m/d ln V was 1 or more, another meta-GGA found no magnetic order in half, and typically differed by a factor of two in the rest."}, "notes": ["The remaining notes are on the crystal's structure and ground state.", "r²SCAN can give a metal moments that are too large, or that the real one lacks, and can choose the wrong order."], "structure": {"cell": {"a": 4.521, "c": 12.359}, "sites": [["Ti", "2a", 0, 0, 0], ["Ti", "8g", 0, 0.5, 0.1184], ["Mn", "2b", 0, 0, 0.5], ["Al", "4e", 0, 0, 0.2492]], "relaxed_in": "r²SCAN", "starting_structure": "a calculated one from the Alexandria database"}, "values": {"log_moment_slope_with_log_volume": 5.17, "hydrostatic_bulk_modulus_GPa": 98.1}, "ground_state": {"method": "r²SCAN", "program": "dft", "energy_above_hull_meV_per_atom": 106, "magnetic_order": "ferrimagnetic"}, "notes_on_the_results": {"notes": ["With 2% less and more volume (steps of 0.02 in ln V), and the shape and atoms relaxed, in the same magnetic order, the pressure changes by +2.05 and −1.88 GPa, which is a bulk modulus of 98.1 GPa. Each 1% of volume changes a by 0.34% and c by 0.32%.", "The integral of the spin density's size, which is 0.77 μB per atom, changes by −11.03% when squeezed and by +9.67% when stretched, so d ln m/d ln V is 5.17. The net moment changes by −0.011 and +0.012 μB per formula unit."]}, "run_times": {"this_property": ["r²SCAN relaxation in a fixed cell, 5 runs (8 atoms, 800 k-points, spin-polarised): from 20 s to 54 s (both of those: 3 steps) on 16 vCPUs (Intel Xeon), summing to 2.8 min."]}}